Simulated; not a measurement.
{"formula": "C21H14N2O3", "space_group": "P2_1", "property": "Bader charges", "method": {"name": "r²SCAN+rVV10, with Bader's analysis of the density", "program": "our DFT code", "known_error": "In our tests on over 100 crystals, our DFT code's and VASP's mean charges of an element differed by 0.01 e in the median, and by about 0.3 e at most, in perchlorates, where our DFT code's match a calculation with all the electrons."}, "notes": ["Sites are numbered by element in the order of the structure's list, and are given only where an element's atoms differ by 0.05 e or more.", "A Bader charge is not an oxidation state: in a salt it's usually smaller, and in an alloy it also counts how the atoms share the space.", "Our own script averages the atoms' charges, and gives any maximum of the density on a bond between two like atoms of a non-metal or metalloid to those atoms.", "The remaining notes are on the crystal's structure and ground state.", "In a crystal of molecules, the gap in r²SCAN+rVV10 was typically 35 to 45% narrower than by G₀W₀ in our tests."], "structure": {"cell": {"a": 8.784, "b": 5.861, "c": 15.215, "beta": 95.23}, "sites": [["C", "2a", 0.0027, -0.026, 0.3742], ["C", "2a", 0.017, 0.6236, 0.6967], ["C", "2a", 0.059, 0.3313, 0.3045], ["C", "2a", 0.0566, 0.3849, 0.8258], ["C", "2a", 0.1004, 0.0344, 0.4476], ["C", "2a", 0.1101, 0.1602, 0.963], ["C", "2a", 0.143, 0.3462, 0.9101], ["C", "2a", 0.1547, 0.392, 0.3786], ["C", "2a", 0.1764, 0.2431, 0.4498], ["C", "2a", 0.1952, 0.1264, 0.043], ["C", "2a", 0.2382, 0.6926, 0.8061], ["C", "2a", 0.2608, 0.5, 0.9383], ["C", "2a", 0.3065, 0.8579, 0.748], ["C", "2a", 0.3097, 0.2828, 0.0723], ["C", "2a", 0.3215, 0.8157, 0.6589], ["C", "2a", 0.3412, 0.4687, 0.0214], ["C", "2a", 0.3763, 0.0507, 0.7899], ["C", "2a", 0.3827, 0.9493, 0.3073], ["C", "2a", 0.4061, 0.9609, 0.6086], ["C", "2a", 0.457, 0.1926, 0.7396], ["C", "2a", 0.4717, 0.1494, 0.6509], ["H", "2a", 0.0197, 0.0431, 0.9395], ["H", "2a", 0.0442, 0.4454, 0.2483], ["H", "2a", 0.0566, 0.3114, 0.6286], ["H", "2a", 0.1162, 0.9185, 0.5032], ["H", "2a", 0.1759, -0.0225, 0.0827], ["H", "2a", 0.213, 0.5551, 0.3802], ["H", "2a", 0.2526, 0.2895, 0.5071], ["H", "2a", 0.2722, 0.6631, 0.6279], ["H", "2a", 0.2636, 0.8996, 0.2907], ["H", "2a", 0.3669, 0.0799, 0.8592], ["H", "2a", 0.3776, 0.2537, 0.1344], ["H", "2a", 0.3965, 0.1302, 0.3217], ["H", "2a", 0.42, 0.9249, 0.54], ["H", "2a", 0.4309, 0.5893, 0.0419], ["O", "2a", 0.0597, 0.7808, 0.201], ["O", "2a", 0.4455, 0.8193, 0.3832], ["O", "2a", 0.4702, 0.8905, 0.2357], ["N", "2a", 0.1128, 0.5611, 0.7747], ["N", "2a", 0.3054, 0.6713, 0.8851]], "relaxed_in": "r²SCAN+rVV10", "starting_structure": "a measured one from the Crystallography Open Database"}, "values": {"mean_charges_e": {"C": 0.23, "H": 0.08, "O": -1.16, "N": -1.29}, "charges_of_unlike_sites_e": {"C1": -0.02, "C2": 0.32, "C3": -0.03, "C4": 1.39, "C5": -0.04, "C6": -0.03, "C7": -0.03, "C8": -0.04, "C9": -0.04, "C10": -0.03, "C11": 1.15, "C12": 0.48, "C13": 0.01, "C14": -0.03, "C15": -0.02, "C16": -0.02, "C17": 0.04, "C18": 0.9, "C19": 0.01, "C20": 0.49, "C21": 0.47, "H1": 0.08, "H2": 0.13, "H3": 0.07, "H4": 0.06, "H5": 0.08, "H6": 0.07, "H7": 0.05, "H8": 0.05, "H9": 0.12, "H10": 0.11, "H11": 0.08, "H12": 0.09, "H13": 0.1, "H14": 0.07, "O1": -1.24, "O2": -1.12, "O3": -1.12}, "mean_basin_volumes_Å3": {"C": 10.1, "H": 6.5, "O": 15.9, "N": 13.9}}, "ground_state": {"method": "r²SCAN+rVV10", "program": "our DFT code", "energy_above_hull_meV_per_atom": 241, "magnetic_order": "none"}, "notes_on_the_results": {"notes": ["The basins leave out 3% of the cell, where the density is under 0.001 electrons per bohr³.", "The remaining notes are on the crystal's structure and ground state.", "Its volume ends 6% smaller than in the measured structure from which it began. The calculation leaves out thermal and zero-point expansion."]}, "run_times": {"this_property": ["Our DFT code, r²SCAN+rVV10 single point with Bader charges (80 atoms, 60 k-points): 43 s on 16 vCPUs (AMD EPYC)."]}}